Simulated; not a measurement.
{"formula": "Ba3ZrS5", "space_group": "I4/mcm", "property": "infrared spectrum", "method": {"name": "r²SCAN+rVV10, from the harmonic vibrations at Γ and the Born charges, with the response to a field in r²SCAN", "program": "dft", "known_error": "In our tests of r²SCAN on 200 measured infrared and Raman lines of 41 crystals, half of the frequencies were within 1.6% and nine in ten within 7%, soft ones worst, but no intensity was compared with a measurement."}, "notes": ["By symmetry, the optical modes are 3A1g + 2B1g + 4B2g + 6Eg, seen in Raman spectra alone; 5A2u + 8Eu, seen in infrared spectra alone; and 2A1u + 3A2g + 3B1u + B2u, seen in neither.", "Only a few kinds of bond are examined in naming a mode's motion, so it may also stretch others.", "The lines are at their harmonic, transverse frequencies, and a negative one is imaginary. Stability away from Γ wasn't calculated. Intensities are areas, averaged over directions and for a mole of the formula as it's written. A relative one has the largest as 100, and is null where symmetry forbids the line. Brackets give the direction of the field that is absorbed. Only the main shares of the kinetic energy are given.", "The remaining notes are on the crystal's structure and ground state.", "The gap in r²SCAN+rVV10 is typically 20 to 30% too narrow, by our tests."], "values": {"infrared_active_lines": 13, "strongest_line_cm-1": null, "as_calculated_for_the_unstable_structure": {"strongest_line_cm-1": 413, "its_intensity_km_per_mol": 911, "total_intensity_km_per_mol": 3462, "highest_polar_longitudinal_frequency_cm-1": 449, "lines": [{"frequency_cm-1": -31, "symmetry": "A2u (∥ c)", "relative_intensity": 19, "raman_active": false, "kinetic_energy": "Ba 67%, S 30%"}, {"frequency_cm-1": 33, "symmetry": "A2g", "relative_intensity": null, "raman_active": false, "kinetic_energy": "Ba 99%"}, {"frequency_cm-1": 55, "symmetry": "Eg", "relative_intensity": null, "raman_active": true, "kinetic_energy": "Ba 58%, Zr 28%"}, {"frequency_cm-1": 66, "symmetry": "B1g", "relative_intensity": null, "raman_active": true, "kinetic_energy": "Ba 100%"}, {"frequency_cm-1": 68, "symmetry": "Eg", "relative_intensity": null, "raman_active": true, "kinetic_energy": "Ba 96%"}, {"frequency_cm-1": 71, "symmetry": "Eu (⊥ c)", "relative_intensity": 2, "raman_active": false, "kinetic_energy": "Ba 95%"}, {"frequency_cm-1": 76, "symmetry": "A1u", "relative_intensity": null, "raman_active": false, "kinetic_energy": "S 100%"}, {"frequency_cm-1": 78, "symmetry": "Eu (⊥ c)", "relative_intensity": 1, "raman_active": false, "kinetic_energy": "Ba 58%, S 37%"}, {"frequency_cm-1": 86, "symmetry": "Eu (⊥ c)", "relative_intensity": 17, "raman_active": false, "kinetic_energy": "S 68%, Ba 26%"}, {"frequency_cm-1": 90, "symmetry": "B1u", "relative_intensity": null, "raman_active": false, "kinetic_energy": "Ba 99%"}, {"frequency_cm-1": 92, "symmetry": "B2u", "relative_intensity": null, "raman_active": false, "kinetic_energy": "S 100%", "motion": "turns ZrS₄ groups"}, {"frequency_cm-1": 92, "symmetry": "B2g", "relative_intensity": null, "raman_active": true, "kinetic_energy": "Ba 55%, Zr 27%, S 18%"}, {"frequency_cm-1": 97, "symmetry": "A2g", "relative_intensity": null, "raman_active": false, "kinetic_energy": "S 61%, Ba 39%", "motion": "turns ZrS₄ groups"}, {"frequency_cm-1": 105, "symmetry": "A1g", "relative_intensity": null, "raman_active": true, "kinetic_energy": "Ba 100%"}, {"frequency_cm-1": 105, "symmetry": "A2u (∥ c)", "relative_intensity": 10, "raman_active": false, "kinetic_energy": "S 71%, Ba 20%"}, {"frequency_cm-1": 110, "symmetry": "Eg", "relative_intensity": null, "raman_active": true, "kinetic_energy": "S 82%, Ba 15%"}, {"frequency_cm-1": 112, "symmetry": "A2g", "relative_intensity": null, "raman_active": false, "kinetic_energy": "Ba 62%, S 38%"}, {"frequency_cm-1": 112, "symmetry": "Eu (⊥ c)", "relative_intensity": 54, "raman_active": false, "kinetic_energy": "S 50%, Ba 46%"}, {"frequency_cm-1": 122, "symmetry": "Eg", "relative_intensity": null, "raman_active": true, "kinetic_energy": "S 59%, Ba 21%, Zr 19%"}, {"frequency_cm-1": 123, "symmetry": "A2u (∥ c)", "relative_intensity": 36, "raman_active": false, "kinetic_energy": "S 66%, Ba 33%"}, {"frequency_cm-1": 131, "symmetry": "B1g", "relative_intensity": null, "raman_active": true, "kinetic_energy": "S 100%", "motion": "bends ZrS₄ groups"}, {"frequency_cm-1": 142, "symmetry": "B1u", "relative_intensity": null, "raman_active": false, "kinetic_energy": "S 99%", "motion": "bends ZrS₄ groups"}, {"frequency_cm-1": 151, "symmetry": "Eu (⊥ c)", "relative_intensity": 4, "raman_active": false, "kinetic_energy": "S 54%, Zr 40%", "motion": "bends ZrS₄ groups"}, {"frequency_cm-1": 156, "symmetry": "B2g", "relative_intensity": null, "raman_active": true, "kinetic_energy": "Ba 41%, S 38%, Zr 21%", "motion": "shifts ZrS₄ groups"}, {"frequency_cm-1": 168, "symmetry": "Eg", "relative_intensity": null, "raman_active": true, "kinetic_energy": "S 72%, Zr 18%", "motion": "bends ZrS₄ groups"}, {"frequency_cm-1": 173, "symmetry": "A2u (∥ c)", "relative_intensity": 0, "raman_active": false, "kinetic_energy": "Zr 42%, S 40%, Ba 18%", "motion": "bends ZrS₄ groups"}, {"frequency_cm-1": 174, "symmetry": "A1u", "relative_intensity": null, "raman_active": false, "kinetic_energy": "S 100%", "motion": "bends ZrS₄ groups"}, {"frequency_cm-1": 183, "symmetry": "Eu (⊥ c)", "relative_intensity": 58, "raman_active": false, "kinetic_energy": "S 93%"}, {"frequency_cm-1": 189, "symmetry": "A1g", "relative_intensity": null, "raman_active": true, "kinetic_energy": "S 100%", "motion": "bends ZrS₄ groups"}, {"frequency_cm-1": 194, "symmetry": "B2g", "relative_intensity": null, "raman_active": true, "kinetic_energy": "S 74%, Zr 22%", "motion": "bends ZrS₄ groups"}, {"frequency_cm-1": 212, "symmetry": "Eu (⊥ c)", "relative_intensity": 1, "raman_active": false, "kinetic_energy": "S 94%"}, {"frequency_cm-1": 412, "symmetry": "A1g", "relative_intensity": null, "raman_active": true, "kinetic_energy": "S 100%", "motion": "stretches Zr–S symmetrically"}, {"frequency_cm-1": 412, "symmetry": "Eg", "relative_intensity": null, "raman_active": true, "kinetic_energy": "S 70%, Zr 30%", "motion": "stretches Zr–S antisymmetrically"}, {"frequency_cm-1": 413, "symmetry": "Eu (⊥ c)", "relative_intensity": 100, "raman_active": false, "kinetic_energy": "S 74%, Zr 26%", "motion": "stretches Zr–S antisymmetrically"}, {"frequency_cm-1": 414, "symmetry": "B1u", "relative_intensity": null, "raman_active": false, "kinetic_energy": "S 100%", "motion": "stretches Zr–S symmetrically"}, {"frequency_cm-1": 416, "symmetry": "B2g", "relative_intensity": null, "raman_active": true, "kinetic_energy": "S 70%, Zr 30%", "motion": "stretches Zr–S antisymmetrically"}, {"frequency_cm-1": 417, "symmetry": "A2u (∥ c)", "relative_intensity": 77, "raman_active": false, "kinetic_energy": "S 68%, Zr 32%", "motion": "stretches Zr–S antisymmetrically"}]}}, "structure": {"cell": {"a": 8.423, "c": 14.475}, "sites": [["Ba", "4a", 0, 0, 0.25], ["Ba", "8h", 0.1601, 0.6601, 0], ["Zr", "4b", 0, 0.5, 0.25], ["S", "4c", 0, 0, 0], ["S", "16l", 0.1567, 0.6567, 0.3514]], "relaxed_in": "r²SCAN+rVV10", "starting_structure": "a calculated one from the Alexandria database"}, "ground_state": {"method": "r²SCAN+rVV10", "program": "dft", "energy_above_hull_meV_per_atom": 63, "magnetic_order": "none"}, "notes_on_the_results": {"notes": ["No line or strength counts as a value, since the structure is unstable.", "The Born charges, as means over directions and each element's atoms, are 2.74 for Ba, 3.13 for Zr and −2.27 for S. A line's dipole needn't follow from the mean Born charges, since their principal values run from −3.34 to −1.51 for S.", "An imaginary frequency means that in r²SCAN+rVV10 the crystal would distort along that vibration. Moving the atoms along the vibration at 31i cm⁻¹ would lower the space group to I4cm."]}, "run_times": {"this_property": ["r²SCAN+rVV10 finite-difference Γ-point phonons with their ground state (18 atoms, 32 k-points): 90 s on 16 vCPUs (Intel Xeon).", "r²SCAN DFPT permittivity and Born charges with their ground state (18 atoms, 32 k-points, further k-points of its own for the field's response): 39 s on 16 vCPUs (Intel Xeon).", "Together these used 34 vCPU-minutes."]}}